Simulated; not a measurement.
{"material": "Fd-3m C(111) on Im-3m W(111)", "what": "A dielectric film's permittivity, and the inverse capacitance of its ideal interface, calculated in r²SCAN+rVV10", "check_against_measurements": "The interface capacitance from this method failed its check against measurements, so it is only an ideal, abrupt interface's and shouldn't be taken for a real device's. On six measured capacitors it did worse than guessing, being about 60 m²/F too low for two of amorphous Al₂O₃, for which sapphire stood in, and from 7 too low to 9 too high for the others. The permittivities were far better than guessing, but also missed the bars that were set beforehand: the static one through a few crystals with soft modes, and the electronic one narrowly.", "cell": {"method": "Both lattices are from r²SCAN+rVV10 in VASP, and the electrode is strained to fit the film. This is the pair's smallest fit, whose faces needn't be those that would grow. The learned potential PET-MAD, with D3's dispersion, relaxed 32 placings and chose the endings and how the two lie. r²SCAN+rVV10 in our DFT code then relaxed the stack to 0.01 eV/Å, within any symmetry that it nearly had, and with the electrode's last 3 Å held where that potential left it. The DFT runs have no spin. It wasn't searched for unstable modes, and nothing tests whether the two would react.", "film": {"bulk_lattice_lengths_A": [3.559, 3.559, 3.559], "atoms": 69, "thickness_between_outer_atoms_A": 22.1, "plane_at_the_interface_before_relaxing": "3 C"}, "electrode": {"bulk_lattice_lengths_A": [3.159, 3.159, 3.159], "atoms": 11, "thickness_between_outer_atoms_A": 9.0, "plane_at_the_interface_before_relaxing": "1 W", "strain_in_the_plane": "−2.4% and −2.4%"}, "shortest_distance_across": "2.24 Å, from the electrode's W to the film's C"}, "warnings": ["Hydrogen closes the film's outer face."], "definitions": "The permittivity is along the film's normal. For a film of thickness t, 1/C per area is t/(ε ε₀) plus this one interface's inverse capacitance, and a capacitor's other interface adds its own. t counts from where the film would begin if all its atoms had the density of its middle, and each Å by which that plane is moved into the film adds 11.29/ε m²/F. A negative value only means that the film acts thinner than t. The added oxide thickness is the same quantity in Å of SiO₂. The electrode's imperfect screening is included. A small part of that, the Fermi level's rise within its bands, was worked out from its levels outside the program. Here t counts from 0.94 Å above the electrode's highest atom. Our DFT code's own output counts t from the input's dielectric_boundary, midway between the two sides, and lacks that small part, so it prints another value.", "with_relaxed_ions": {"method": "r²SCAN+rVV10, on 7×7 k-points with 0.15 eV of Gaussian smearing. A charged sheet over the film draws in 3×10¹² electrons per cm², and the values come from a straight line through the potential's change in the film. The ions relax in its field, at 0 K, with the film free along its normal and in shear but clamped in its plane. Constant forces cancel those that the first relaxation left.", "program": "Our DFT code (PAW, 500 eV)", "known_error": "The permittivity was a median of 4% from measurements at room temperature, on 39 crystals, but four of the five measured above 30 came out 18 to 110% too high. The inverse capacitance failed its check, and in trials on about 40 stacks a thicker film, a tighter relaxation or an electrode's finer k-mesh moved it by up to 0.8 m²/F, but for one that then fell into another structure.", "warnings": ["Some of these results are doubtful; see the notes after them."], "errors_from_the_lines_bend_and_any_leak_alone": {"permittivity": 0.1, "inverse_capacitance_m2_per_F": 0.4}, "static_permittivity": 5.88, "inverse_interface_capacitance_m2_per_F": -5.3, "added_oxide_thickness_A": -1.8, "notes_on_the_results": {"warnings": ["The gate stack's results may be inaccurate because the permittivity varies by 2.0% near the middle of the film. Use a thicker film of one material."]}}, "with_frozen_ions": {"method": "r²SCAN+rVV10, on 7×7 k-points with 0.15 eV of Gaussian smearing. A charged sheet over the film draws in 3×10¹² electrons per cm², and the values come from a straight line through the potential's change in the film. The ions are frozen.", "program": "Our DFT code (PAW, 500 eV)", "known_error": "The permittivity was 5% too high on average, against 36 measured crystals. This inverse capacitance wasn't compared with measurements. A k-mesh twice as fine moved it by up to 0.3 m²/F on ten electrodes. VASP repeated it within 0.5 on five of the six stacks that had a value in both codes.", "warnings": ["Some of these results are doubtful; see the notes after them."], "errors_from_the_lines_bend_and_any_leak_alone": {"permittivity": 0.1, "inverse_capacitance_m2_per_F": 0.5}, "electronic_permittivity": 5.88, "inverse_interface_capacitance_m2_per_F": -4.9, "added_oxide_thickness_A": -1.7, "notes_on_the_results": {"warnings": ["The gate stack's results may be inaccurate because the permittivity varies by 2.0% near the middle of the film. Use a thicker film of one material."]}}, "bulk_crystal": {"method": "The dielectric response of the film's bulk crystal in r²SCAN+rVV10, along the film's normal, at 0 K and in a fixed cell", "program": "our DFT code", "known_error": "Against measurements, the electronic value was 5% too high on average (41 crystals). The static one was a median of 5% off (43), but up to 60% too high where a mode is soft, and over three times too high in rutile.", "pressure_at_this_lattice_GPa": -0.5, "static_permittivity": 5.79, "electronic_permittivity": 5.79}, "structure": {"about": "As relaxed above. The first 69 atoms are the film's.", "cell_in_the_plane_A": [[0.0, 4.359], [-3.775, -2.179]], "symbols": "C C C C C C C C C C C C C C C C C C C C C C H C C C C C C C C C C C C C C C C C C C C C C H C C C C C C C C C C C C C C C C C C C C C C H W W W W W W W W W W W", "positions_A": "-2.52 0.00 37.71; -1.26 0.73 37.23; -1.26 0.73 35.68; -2.52 1.45 35.17; -2.52 1.45 33.62; -2.52 0.00 33.11; -2.52 0.00 31.57; -1.26 0.73 31.06; -1.26 0.73 29.52; -2.52 1.45 29.00; -2.52 1.45 27.46; -2.52 0.00 26.95; -2.52 0.00 25.41; -1.26 0.73 24.90; -1.26 0.73 23.36; -2.52 1.45 22.84; -2.52 1.45 21.30; -2.51 0.00 20.79; -2.51 0.00 19.25; -1.26 0.73 18.72; -1.26 0.73 17.12; -2.53 1.46 16.69; -2.52 0.00 38.82; -3.77 -2.18 37.71; -2.52 2.91 37.23; -2.52 2.91 35.68; -3.77 -0.73 35.17; 0.00 1.45 33.62; 0.00 0.00 33.11; 0.00 0.00 31.57; -2.52 -1.45 31.06; -2.52 -1.45 29.52; 0.00 1.45 29.00; 0.00 1.45 27.46; 0.00 0.00 26.95; 0.00 0.00 25.41; -2.52 -1.45 24.90; -2.52 -1.45 23.36; 0.00 1.45 22.84; 0.00 1.45 21.30; 0.00 0.00 20.79; 0.00 0.00 19.25; -2.52 -1.45 18.74; -2.52 2.91 17.17; -3.76 -0.72 16.69; -3.77 2.18 38.82; -1.26 2.18 37.71; -3.77 0.73 37.23; -3.77 0.73 35.68; -1.26 3.63 35.17; -1.26 -0.73 33.62; -1.26 2.18 33.11; -1.26 2.18 31.57; 0.00 2.91 31.06; 0.00 2.91 29.52; -1.26 -0.73 29.00; -1.26 -0.73 27.46; -1.26 2.18 26.95; -1.26 2.18 25.41; 0.00 2.91 24.90; 0.00 2.91 23.36; -1.26 -0.73 22.84; -1.26 -0.73 21.30; -1.26 2.18 20.79; -1.26 2.18 19.25; 0.00 2.91 18.76; 0.00 2.91 17.21; -1.26 3.62 16.69; -1.26 2.18 38.82; -2.52 2.91 6.00; -3.77 0.73 6.76; -1.26 0.73 7.59; -2.52 -1.45 8.56; -3.77 0.73 9.49; -1.26 0.73 10.44; -2.52 -1.45 11.38; -3.77 0.73 12.30; -1.26 0.73 13.24; -2.52 -1.45 14.20; -3.77 0.73 14.97"}, "run_times": ["structure search with the learned potential PET-MAD and D3 (80 atoms): 224 s on 16 vCPUs (AMD EPYC).", "r²SCAN+rVV10 relaxation of the stack in our DFT code (80 atoms): 96 s on 16 vCPUs (AMD EPYC).", "r²SCAN+rVV10 gating of the stack with frozen ions in our DFT code (80 atoms): 88 s on 16 vCPUs (AMD EPYC).", "r²SCAN+rVV10 gating of the stack with relaxed ions in our DFT code (80 atoms): 259 s on 16 vCPUs (AMD EPYC).", "r²SCAN+rVV10 dielectric response of the bulk crystal in our DFT code (2 atoms): 11 s on 16 vCPUs (AMD EPYC)."]}